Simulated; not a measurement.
{"formula": "ErCl3", "space_group": "C2/m", "property": "relaxed structure and ground state", "method": {"name": "MS2", "program": "VASP 6.6.1", "in_general": "The crystal is relaxed with density functional theory in VASP, a plane-wave PAW code, using MS2, a meta-GGA functional, with spin. DFT starts from a learned potential's guess (PET-MAD or PET-OMat) where that lies near the starting structure, and from the starting structure too where the guess goes far. A few collinear magnetic orders are tried wherever a moment survives, and the relaxation keeps the starting symmetry unless such an order lowers it. All this is at 0 K, for perfectly ordered crystals, without zero-point energy, spin–orbit coupling, a Hubbard U or long-range dispersion forces. VASP gives the energies, forces and stresses, and our own optimiser moves the atoms and the cell, with the stress corrected for the finite cutoff. In our tests, runs on one structure settled in states up to 0.17 eV per atom apart, and volumes were up to 8% too small.", "caveats": ["Holding 4f in the core can leave false steps in formation energy against La and Lu, which keep it in the valence. We haven't measured them in MS2. A frozen 4f shell overstates the lanthanides' contraction. In our r²SCAN tests against measured cells, insulators' volumes were typically 2% too large with Pr or Nd and 1 to 2% too small with Dy to Tm, against 0.5% too large with Y, La or Lu.", "Our PAW files hold the 4f electrons of Er in the core, as those of a trivalent ion, so its 4f moments and levels are left out unless a method treats that shell by name."]}, "notes": ["Er is calculated as trivalent, with its 4f electrons held in the core, so their moment and levels are left out.", "Holding 4f in the core can leave false steps in formation energy against La and Lu, which keep it in the valence. We haven't measured them in MS2. A frozen 4f shell overstates the lanthanides' contraction. In our r²SCAN tests against measured cells, insulators' volumes were typically 2% too large with Pr or Nd and 1 to 2% too small with Dy to Tm, against 0.5% too large with Y, La or Lu."], "structure": {"cell": {"a": 6.818, "b": 11.785, "c": 6.732, "beta": 109.05}, "sites": [["Er", "4g", 0, 0.1666, 0], ["Cl", "4i", 0.2021, 0, 0.233], ["Cl", "8j", 0.2407, 0.1849, 0.7695]], "relaxed_in": "MS2", "starting_structure": "a measured one from the Crystallography Open Database", "before_relaxation": {"space_group": "C2/m", "cell": {"a": 6.804, "b": 11.746, "c": 6.319, "beta": 110.85}, "sites": [["Er", "4g", 0, 0.1662, 0], ["Cl", "4i", 0.2199, 0, 0.2475], ["Cl", "8j", 0.2411, 0.1776, 0.7537]]}}, "values": {"volume_Å3_per_atom": 31.96, "density_g_per_cm3": 3.55, "formation_energy_eV_per_atom": -2.411, "band_gap_eV": 5.47, "least_direct_gap_eV": 5.54, "magnetic_order_without_4f_moments": "none"}, "measured": ["Measured at an unlisted temperature: a = 6.804 Å, b = 11.746 Å, c = 6.319 Å and β = 110.85° (European Physical Journal B, 2000; COD 6000034). The relaxed volume is 8.3% larger. In the measured cell, the relaxed fractional coordinates put every atom within 0.14 Å of its measured place."], "notes_on_the_results": {"notes": ["Relaxed ErCl₃: space group C2/m, 8 atoms in the primitive cell, 31.96 Å³ per atom, 3.55 g/cm³", "Neighbours: Er has 6 Cl at 2.61 Å [ErCl₆ octahedron, angles 82 to 96°]. Cl1 has 2 Er at 2.61 Å (98° apart). Cl2 has 2 Er at 2.61 Å (98° apart). The shortest Er–Er distance is 3.93 Å.", "The strongest bonds, judged by their lengths, form layers, and the shortest contact between those is Cl–Cl at 3.98 Å.", "DFT ends in this structure both from the starting structure and from a learned potential's guess.", "Formation energy: −2.411 eV per atom, from hcp Er (space group P6_3/mmc) and Cl₂ molecules.", "Magnetism: no moments survive from a start with parallel spins. Er's 4f moment is left out, since its 4f electrons are held in the core.", "Band gap (MS2): 5.47 eV, indirect, from a point near k = (0, 0.33, 0) to the zone-boundary point k = (0, 1, 0). The least direct gap is 5.54 eV, at the zone-boundary point k = (0, 1, 0). Here k is in the reciprocal axes of the conventional cell."]}, "run_times": {"this_calculation": ["VASP, MS2 single point, 2 runs (8 atoms, 3×3×3 k-mesh, spin-polarised, light settings): 94 s to 1.8 min each on 4 vCPUs (AMD EPYC).", "The learned potential PET-OMat, finite-difference Hessian to precondition DFT's relaxation, 4 runs (8 atoms): 8 to 12 s each on 4 vCPUs (AMD EPYC), summing to 40 s.", "VASP, MS2 relaxation, 2 runs (8 atoms): 2.1 min (100 k-points, 3 steps) and 2.9 min (3×3×3 k-mesh, 6 steps) on 16 vCPUs.", "VASP, MS2 relaxation, 2 runs (8 atoms): 2.3 min (18 k-points, 3 steps) and 4.9 min (20 k-points, 6 steps) on 4 vCPUs.", "VASP, MS2 single point with band energies (8 atoms, 36 k-points, bands at 85 k-points): 8.2 min on 4 vCPUs (AMD EPYC).", "Together these used 2.6 vCPU-hours."]}}